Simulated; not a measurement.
{"formula": "SrCaCu3", "space_group": "Cmcm", "property": "Bader charges", "method": {"name": "r²SCAN, with Bader's analysis of the density", "program": "our DFT code", "known_error": "In our tests on over 100 crystals, our DFT code's and VASP's mean charges of an element differed by 0.01 e in the median, and by about 0.3 e at most, in perchlorates, where our DFT code's match a calculation with all the electrons."}, "notes": ["Sites are numbered by element in the order of the structure's list, and are given only where an element's atoms differ by 0.05 e or more.", "A Bader charge is not an oxidation state: in a salt it's usually smaller, and in an alloy it also counts how the atoms share the space.", "Our own script averages the atoms' charges, and gives any maximum of the density on a bond between two like atoms of a non-metal or metalloid to those atoms.", "Electrons between the atoms, as in an electride, count as an atom's unless the density has a maximum there."], "structure": {"cell": {"a": 4.237, "b": 25.415, "c": 4.209}, "sites": [["Sr", "4c", 0, 0.0718, 0.25], ["Ca", "4c", 0, 0.796, 0.25], ["Cu", "4c", 0, 0.3784, 0.25], ["Cu", "4c", 0, 0.4752, 0.25], ["Cu", "4c", 0, 0.6702, 0.25]], "relaxed_in": "r²SCAN", "starting_structure": "a calculated one from the Alexandria database"}, "values": {"mean_charges_e": {"Sr": 1.34, "Ca": 1.3, "Cu": -0.88}, "charges_of_unlike_sites_e": {"Cu1": -0.76, "Cu2": -0.67, "Cu3": -1.21}, "mean_basin_volumes_Å3": {"Sr": 19.6, "Ca": 16.5, "Cu": 25.7}}, "ground_state": {"method": "r²SCAN", "program": "our DFT code", "energy_above_hull_meV_per_atom": 40, "magnetic_order": "none"}, "run_times": {"this_property": ["Our DFT code, r²SCAN single point with Bader charges (10 atoms, 480 k-points): 17 s on 16 vCPUs (AMD EPYC)."]}}